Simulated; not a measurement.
{"formula": "TiNb3S6", "space_group": "P6_322", "property": "surface energy and work function", "of": {"face": "(1 0 -1 1)", "terminations": ["S, with S at 0.78 Å, Nb at 0.95 Å, S at 1.15 Å, S at 1.56 Å, Nb at 1.73 Å, S at 1.95 Å and Ti at 2.13 Å beneath it as cut", "S, with Nb at 0.20 Å, S at 0.79 Å, Nb at 0.95 Å, S at 1.17 Å, S at 1.56 Å, Nb at 1.74 Å, S at 1.94 Å and Ti at 2.13 Å beneath it as cut"]}, "method": {"name": "r²SCAN on a slab", "program": "dft", "known_error": "In our r²SCAN tests on four faces of Fe and Ni, work functions were 0.25 to 1.0 eV too low, and Fe's mean surface energy matched measurement; other magnets' are untested."}, "notes": ["The slab was started in the crystal's magnetic order, and no other was tried at the face.", "The surface stress is rough: in our test on one face of a metal, it went from 0.8 to 1.9 N/m with the mesh and the thickness.", "The moments are sizes, for each element's outermost atoms, however deep those lie. Each is within a sphere whose radius is about 0.4 of its atom's shortest bond, so a change in that bond at the face changes the value by that alone.", "The cut isn't flat, but goes round some atoms.", "The cut breaks 14.1 Nb–S (2.48 to 2.49 Å) and 10.2 Nb–Nb (3.34 to 3.35 Å) bonds per nm², for the two new faces together.", "The slab's two sides differ, so its energy and stress are their means, and any pair of numbers is in the order of the terminations.", "The slab is bare and stoichiometric. A learned potential (PET-OMat) chose its cut and starting positions, from which r²SCAN relaxed it, with its middle held. A reconstruction may have been missed, and no other thickness was tried.", "The remaining notes are on the crystal's structure and ground state.", "r²SCAN can give a metal moments that are too large, or that the real one lacks, and can choose the wrong order."], "caution": "The crystal's structure or ground state is in some doubt; see the notes after the results.", "values": {"mean_surface_energy_J_per_m2": 1.48, "work_function_eV": [4.76, 4.17], "mean_tensile_surface_stress_averaged_over_directions_N_per_m": 1.2, "outer_atoms_move_out_from_slab_middle_A": [{"S": -0.03}, {"S": 0.07}], "moment_within_spheres_of_topmost_atoms_μB": [{"Ti": 0.06}, {"Ti": 0.75}], "their_moment_within_spheres_in_the_crystal_μB": [{"Ti": 0.78}, {"Ti": 0.78}]}, "structure": {"cell": {"a": 5.794, "c": 12.528}, "sites": [["Ti", "2c", "1/3", "2/3", 0.25], ["Nb", "2a", 0, 0, 0], ["Nb", "4f", "1/3", "2/3", 0.5021], ["S", "12i", 0.0024, 0.334, 0.1255]], "relaxed_in": "r²SCAN", "starting_structure": "a calculated one from the Materials Project", "slab": {"atoms": 60, "thickness_A": 14.0, "surface_cell": {"a": 5.79, "b": 13.8, "gamma": 102.1}}}, "ground_state": {"method": "r²SCAN", "program": "dft", "energy_above_hull_meV_per_atom": 0, "magnetic_order": "ferromagnetic", "kind_of_order_is_decided_in_this_method": false}, "notes_on_the_results": {"notes": ["Another cut of this face gives 1.51 J/m², as the mean of its two sides.", "The remaining notes are on the crystal's structure and ground state.", "The magnetic order is undecided, since the lowest states are too close to rank with confidence.", "The ground state's bands, in r²SCAN, touch or overlap only slightly, and that functional can close a real gap."]}, "run_times": {"this_property": ["The learned potential PET-OMat, first guess at the structure, which DFT may not use (20 atoms): 8 s on 4 vCPUs (AMD EPYC).", "The learned potential PET-OMat, screening and relaxations of candidate slabs, 4 runs: from 49 s (at most 96 atoms, 1 face) to 6.2 min (at most 160 atoms, 5 faces) on 16 vCPUs, summing to 11 min.", "r²SCAN relaxation in a fixed cell, 5 runs (spin-polarised, cell with vacuum): from 4.6 min (40 atoms, 28 k-points, 5 steps) to 16 min (60 atoms, 21 k-points, 11 steps) on 16 vCPUs (AMD EPYC), summing to 49 min.", "r²SCAN single point, 8 runs (spin-polarised): from 4.6 min (20 atoms, 650 k-points) to 15 min (60 atoms, 40 k-points, cell with vacuum) on 16 vCPUs (AMD EPYC), summing to 69 min.", "Together these used 34 vCPU-hours.", "These runs were for 5 cuts of its faces together."]}}